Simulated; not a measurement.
{"formula": "Sr2Pd4Ge3Bi", "space_group": "P-4m2", "property": "plasma frequency and Fermi velocity", "method": {"name": "r²SCAN", "program": "The DFT code and BoltzTraP2 26.3.1", "known_error": "In our tests on 28 metals, its plasma frequencies missed the measured ones by 13% in the median and were mostly too high, most of all in the magnets Fe and FeSn, at 1.7 and 2.6 times the measured."}, "notes": ["BoltzTraP2 interpolated the bands from 252 irreducible k-points. The sums over the Fermi surface are at 300 K, without spin–orbit coupling. The plasma frequency is Drude's, unscreened. All electrons are taken to have one mean free path λ, which isn't calculated. Correlations that make electrons heavier are left out."], "values": {"plasma_frequency_eV": 4.61, "rms_fermi_velocity_1e5_m_per_s": 6.19, "resistivity_times_mean_free_path_1e-16_ohm_m2": 15.0, "lowest_plasma_frequency_eV": 2.5, "highest_plasma_frequency_eV": 5.37, "resistivity_times_mean_free_path_along_best_axis_1e-16_ohm_m2": 11.3, "resistivity_times_mean_free_path_along_worst_axis_1e-16_ohm_m2": 45.3}, "structure": {"cell": {"a": 4.493, "c": 10.493}, "sites": [["Sr", "2g", 0, 0.5, 0.2399], ["Pd", "1a", 0, 0, 0], ["Pd", "1b", 0.5, 0.5, 0], ["Pd", "2g", 0, 0.5, 0.651], ["Ge", "1c", 0.5, 0.5, 0.5], ["Ge", "2g", 0, 0.5, 0.8879], ["Bi", "1d", 0, 0, 0.5]], "relaxed_in": "r²SCAN", "starting_structure": "a calculated one from the Alexandria database"}, "ground_state": {"method": "r²SCAN", "program": "dft", "energy_above_hull_meV_per_atom": 60, "magnetic_order": "none"}, "notes_on_the_results": {"notes": ["The plasma frequency is 5.37 eV in the ab plane and 2.50 along c, with a root mean square of 4.61. On their own k-mesh, these sums have 0.45 states per eV and atom at the Fermi level.", "The resistivity times λ is 11.3 × 10⁻¹⁶ Ω m² in the ab plane and 45.3 along c, with a harmonic mean of 15.0."]}, "run_times": {"this_property": ["r²SCAN single point with band energies (10 atoms, 216 k-points, bands at 50 k-points): 34 s on 4 vCPUs (AMD EPYC).", "r²SCAN single point with band energies, 4 runs (10 atoms, 216 k-points): from 17 s (bands at 105 k-points) to 51 s (bands at 320 k-points) on 16 vCPUs (AMD EPYC), summing to 2.1 min.", "BoltzTraP2, band interpolation and Boltzmann transport, 3 runs (10 atoms): from 3 s (6 bands, 50 irreducible k-points) to 5 s (7 bands, 252 irreducible k-points) on 4 vCPUs (AMD EPYC), summing to 12 s.", "Together these used 37 vCPU-minutes."]}}